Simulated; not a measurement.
{"material": "amorphous Hf₄₅Si₂₈Mg₁₈Ti₉ oxide", "family": "amorphous high-κ oxides", "design": {"base": "Hf", "second": "Ti", "second_percent": 9, "third": "Si", "third_percent": 28, "fourth": "Mg", "fourth_percent": 18, "nitrogen": 0}, "nominal_atomic_percent": {"Hf": 15.96, "Mg": 6.38, "O": 64.54, "Si": 9.93, "Ti": 3.19}, "method": "One cell of this glass, which learned potentials quenched from the melt and DFT then relaxed. One cell's values scatter about the glass's. Springs kept the hot anions from pairing. So fast a quench leaves more disorder than a real glass has, and the composition may really crystallise or unmix. VASP then calculated the cells in r²SCAN+rVV10 at one k-point, without spin. A learned potential proposes how the ions follow a strain or a field, and directions in which it slides are pinned. That can leave one cell's modulus a fifth too high. The moduli are Voigt's averages, an upper bound. Neighbours are counted within 1.32 times the cation's usual distance to its three nearest anions, and their means are over the cations. The mean bond length averages each kind of bond's median. The formation energy is from the elements' crystals and molecules, with no correction. The electrons' responses are plain r²SCAN's. The spectrum is of independent electrons on a finer mesh, with the empty bands raised by HSE06's shift. Tauc's line is fitted where α is 30,000 to 200,000 per cm, and no gap is given where it ends well below the cells' lowest transitions. The index is at 633 nm, from ε∞ in a finite field, with that spectrum's dispersion.", "check_against_measurements": {"summary": "Against measurements on dense films and bulk glasses of oxides and oxynitrides, this method's mean error, and its root-mean-square error in a change, were: density 1% low and 5% (45 cases); Young's modulus 18% low and 21% (29 cases); index 1% high and 3% (34 cases); dielectric constant κ 3% low and 37% (76 cases); Tauc gap 13% low and 23% (31 cases, and 1 with no value). Over amorphous materials of all sorts, they were 1% high and 2% for 50 bond lengths, and 1% high and 13% for 53 coordination numbers. No formation energy or thermal conductivity was compared.", "properties": {"density": {"bar": "met", "least_change_taken_as_resolved": "12%"}, "Young's modulus": {"bar": "missed, with an error in a change of 21% (23% among films), against a bar of 11% and 64% for predicting no change", "least_change_taken_as_resolved": "26%"}, "refractive index": {"bar": "missed, with an error in a change of 4.1% among films, against a bar of 3.5% and 19% for predicting no change", "least_change_taken_as_resolved": "7%"}, "dielectric constant κ": {"bar": "missed, with an error in a change of 37% (45% among films), against a bar of 15% and 90% for predicting no change", "least_change_taken_as_resolved": "57%"}, "Tauc gap": {"bar": "missed, with an error in a change of 23%, against a bar of 9% and 39% for predicting no change", "least_change_taken_as_resolved": "26%"}, "mean bond length": {"bar": "missed, with an error in a change of 2.7% among films, against a bar of 2% and 22% for predicting no change", "least_change_taken_as_resolved": "4%"}, "mean coordination number": {"bar": "missed, with an error in a change of 13% (15% among films), against a bar of 10% and 69% for predicting no change", "least_change_taken_as_resolved": "17%"}}}, "atoms_in_the_cell": {"Hf": 16, "Mg": 6, "O": 64, "Si": 10, "Ti": 3}, "density_g_per_cm3": 5.98, "youngs_modulus_gpa": 110.475, "mean_coordination": 5.086, "mean_bond_length_angstrom": 1.966, "formation_energy_ev_per_atom": -3.352, "static_dielectric_constant": 12.489, "refractive_index": 1.878, "tauc_gap_ev": 4.627, "bulk_modulus_gpa": 90.5, "shear_modulus_gpa": 42.604, "electronic_dielectric_constant": 3.44, "hse06_gap_between_levels_at_gamma_ev": 4.818, "failures": [], "structure_from_the_learned_potential": {"cubic_cell_side_angstrom": 10.758, "positions_angstrom": {"Hf": [[8.387, 10.427, 2.608], [3.719, 0.194, 6.472], [0.569, 3.355, 6.569], [0.455, 0.873, 1.712], [6.858, 6.538, 4.899], [10.608, 8.263, 10.738], [8.452, 3.79, 8.737], [3.389, 2.294, 1.13], [9.885, 5.086, 3.613], [8.21, 2.739, 1.312], [3.55, 3.326, 8.947], [8.744, 0.773, 6.338], [8.63, 0.097, 9.905], [3.354, 7.26, 5.78], [5.805, 2.01, 3.877], [2.149, 6.109, 8.689]], "Mg": [[9.537, 8.561, 4.971], [7.377, 5.848, 0.004], [3.158, 9.238, 8.956], [5.774, 8.612, 0.313], [10.597, 5.205, 0.574], [2.333, 2.485, 3.953]], "O": [[6.351, 8.342, 4.167], [10.28, 3.878, 9.816], [9.875, 10.621, 7.913], [9.062, 8.682, 9.479], [4.213, 4.12, 1.353], [2.408, 0.187, 1.056], [0.588, 2.061, 8.132], [1.113, 9.001, 9.41], [9.547, 4.163, 1.87], [4.745, 10.099, 8.046], [0.781, 6.479, 10.126], [8.102, 4.7, 4.871], [0.62, 10.553, 3.372], [3.186, 6.444, 1.564], [3.904, 2.158, 7.215], [9.19, 2.892, 6.748], [4.468, 2.163, 10.21], [6.68, 10.073, 9.849], [1.781, 4.235, 8.139], [4.987, 6.289, 5.375], [7.56, 3.941, 10.544], [0.487, 9.465, 5.713], [7.821, 0.799, 0.824], [1.974, 2.797, 10.29], [9.295, 8.528, 3.012], [6.54, 8.095, 8.331], [4.029, 1.877, 2.972], [6.838, 3.054, 2.57], [8.228, 5.991, 8.968], [2.333, 0.752, 5.044], [7.312, 8.672, 1.521], [7.081, 4.12, 7.247], [9.098, 6.844, 0.832], [7.871, 6.346, 3.048], [5.201, 0.458, 5.149], [10.292, 7.721, 7.381], [9.441, 1.44, 2.553], [7.417, 2.107, 5.329], [4.206, 4.612, 7.436], [3.855, 8.986, 10.756], [4.072, 9.372, 2.535], [1.549, 2.471, 2.164], [3.278, 7.565, 7.901], [5.08, 3.441, 5.092], [6.468, 0.128, 3.069], [9.928, 9.976, 0.872], [3.57, 5.269, 9.926], [2.14, 10.317, 7.569], [3.934, 9.115, 5.424], [10.488, 1.419, 10.569], [8.035, 7.423, 6.197], [10.212, 5.064, 7.092], [2.401, 7.183, 3.991], [0.148, 3.825, 4.585], [8.277, 1.818, 8.97], [10.289, 6.691, 4.914], [1.599, 6.366, 6.572], [1.679, 8.429, 1.593], [7.323, 10.436, 7.312], [10.701, 1.291, 5.616], [5.594, 6.454, 0.48], [8.697, 10.384, 4.729], [0.62, 6.056, 2.316], [2.49, 3.563, 5.579]], "Si": [[6.289, 9.722, 8.312], [0.478, 2.552, 9.646], [4.227, 5.579, 0.687], [1.963, 6.976, 2.473], [7.859, 3.54, 5.976], [3.989, 3.56, 6.241], [10.743, 6.436, 6.442], [0.833, 0.113, 4.927], [8.346, 7.583, 2.113], [3.018, 9.452, 1.304]], "Ti": [[8.285, 7.53, 8.103], [0.476, 9.52, 7.686], [5.223, 9.685, 3.962]]}}, "structure_relaxed_by_dft": {"cubic_cell_side_angstrom": 10.731, "positions_angstrom": {"Hf": [[8.361, 10.396, 2.608], [3.719, 0.202, 6.455], [0.582, 3.339, 6.549], [0.442, 0.875, 1.707], [6.841, 6.511, 4.885], [10.581, 8.232, 0.005], [8.445, 3.798, 8.693], [3.384, 2.272, 1.125], [9.854, 5.072, 3.594], [8.187, 2.732, 1.291], [3.548, 3.311, 8.926], [8.728, 0.779, 6.332], [8.614, 0.097, 9.874], [3.333, 7.245, 5.768], [5.8, 2.012, 3.857], [2.138, 6.086, 8.658]], "Mg": [[9.526, 8.542, 4.954], [7.356, 5.83, 10.729], [3.136, 9.236, 8.943], [5.759, 8.583, 0.301], [10.578, 5.181, 0.564], [2.323, 2.486, 3.933]], "O": [[6.37, 8.335, 4.172], [10.26, 3.864, 9.789], [9.848, 10.585, 7.894], [9.048, 8.664, 9.455], [4.199, 4.102, 1.356], [2.399, 0.191, 1.055], [0.593, 2.033, 8.101], [1.111, 9.002, 9.418], [9.526, 4.149, 1.852], [4.726, 10.076, 8.032], [0.787, 6.462, 10.107], [8.096, 4.689, 4.845], [0.596, 10.515, 3.361], [3.172, 6.434, 1.564], [3.918, 2.17, 7.193], [9.173, 2.888, 6.718], [4.467, 2.133, 10.18], [6.662, 10.049, 9.837], [1.773, 4.202, 8.13], [4.97, 6.283, 5.357], [7.54, 3.93, 10.494], [0.501, 9.427, 5.706], [7.797, 0.798, 0.82], [1.981, 2.766, 10.264], [9.277, 8.496, 3.001], [6.51, 8.062, 8.343], [4.014, 1.862, 2.973], [6.831, 3.074, 2.563], [8.226, 5.976, 8.948], [2.335, 0.744, 5.023], [7.283, 8.662, 1.519], [7.062, 4.127, 7.213], [9.063, 6.83, 0.816], [7.836, 6.321, 3.032], [5.206, 0.467, 5.147], [10.288, 7.687, 7.381], [9.411, 1.445, 2.544], [7.4, 2.094, 5.305], [4.169, 4.647, 7.416], [3.843, 8.959, 0.004], [4.054, 9.349, 2.549], [1.536, 2.475, 2.147], [3.22, 7.576, 7.871], [5.088, 3.456, 5.076], [6.447, 0.145, 3.06], [9.903, 9.952, 0.879], [3.557, 5.258, 9.902], [2.128, 10.311, 7.551], [3.93, 9.1, 5.421], [10.452, 1.413, 10.538], [8.021, 7.396, 6.192], [10.177, 5.038, 7.104], [2.387, 7.172, 3.985], [0.151, 3.817, 4.571], [8.269, 1.81, 8.917], [10.248, 6.666, 4.905], [1.595, 6.296, 6.534], [1.663, 8.419, 1.594], [7.314, 10.385, 7.297], [10.679, 1.284, 5.607], [5.58, 6.439, 0.481], [8.679, 10.355, 4.726], [0.599, 6.056, 2.303], [2.492, 3.548, 5.558]], "Si": [[6.269, 9.695, 8.301], [0.484, 2.538, 9.613], [4.211, 5.564, 0.689], [1.945, 6.967, 2.468], [7.839, 3.529, 5.945], [3.992, 3.58, 6.221], [10.71, 6.402, 6.43], [0.834, 0.102, 4.914], [8.311, 7.564, 2.106], [3.01, 9.43, 1.311]], "Ti": [[8.263, 7.52, 8.09], [0.485, 9.49, 7.69], [5.219, 9.663, 3.968]]}}, "run_times": ["melt and quench on the learned potential PET-MAD-S 1.6, 6 runs (99 to 102 atoms): 6,071 to 7,153 s each on 4 vCPUs (AMD EPYC).", "r²SCAN+rVV10 relaxation in VASP, 6 runs (99 to 102 atoms): 439 to 890 s each on 16 vCPUs (AMD EPYC, Intel Xeon).", "r²SCAN response to a field in VASP, 4 runs (99 to 102 atoms): 1,162 to 1,706 s each on 16 vCPUs (AMD EPYC).", "r²SCAN+rVV10 force constants in VASP, 4 runs (99 to 102 atoms): 535 to 896 s each on 16 vCPUs (AMD EPYC, Intel Xeon).", "r²SCAN+rVV10 elastic constants in VASP, 6 runs (99 to 102 atoms): 826 to 1,678 s each on 16 vCPUs (AMD EPYC, Intel Xeon).", "HSE06 levels in VASP, 4 runs (99 to 102 atoms): 123 to 163 s each on 16 vCPUs (AMD EPYC, Intel Xeon).", "r²SCAN optical spectrum in VASP, 4 runs (99 to 102 atoms): 444 to 852 s each on 16 vCPUs (AMD EPYC, Intel Xeon)."]}